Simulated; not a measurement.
{"formula": "BaHf(PO4)2", "space_group": "P-3", "property": "Bader charges", "method": {"name": "r²SCAN, with Bader's analysis of the density", "program": "our DFT code", "known_error": "In our tests on over 100 crystals, our DFT code's and VASP's mean charges of an element differed by 0.01 e in the median, and by about 0.3 e at most, in perchlorates, where our DFT code's match a calculation with all the electrons."}, "notes": ["A Bader charge is not an oxidation state: in a salt it's usually smaller, and in an alloy it also counts how the atoms share the space.", "Our own script averages the atoms' charges, and gives any maximum of the density on a bond between two like atoms of a non-metal or metalloid to those atoms.", "The values leave out spin–orbit coupling.", "The remaining notes are on the crystal's structure and ground state.", "The gap in r²SCAN is typically 20 to 30% too narrow, by our tests."], "values": {"mean_charges_e": {"Ba": 1.72, "Hf": 2.84, "P": 3.9, "O": -1.54}, "mean_basin_volumes_Å3": {"Ba": 24.9, "Hf": 9.8, "P": 2.8, "O": 16.6}}, "structure": {"cell": {"a": 5.118, "c": 7.669}, "sites": [["Ba", "1a", 0, 0, 0], ["Hf", "1b", 0, 0, 0.5], ["P", "2d", "1/3", "2/3", 0.263], ["O", "2d", "1/3", "2/3", 0.0664], ["O", "6g", 0.0997, 0.3523, 0.3333]], "relaxed_in": "r²SCAN", "starting_structure": "a calculated one from the Alexandria database"}, "ground_state": {"method": "r²SCAN", "program": "our DFT code", "energy_above_hull_meV_per_atom": 0, "magnetic_order": "none"}, "run_times": {"this_property": ["Our DFT code, r²SCAN single point with Bader charges (12 atoms, 288 k-points): 26 s on 4 vCPUs (AMD EPYC)."]}}